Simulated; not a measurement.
{"film": "amorphous In–Ga oxide (In:Ga = 1:5)", "defect": "one H in an oxygen vacancy", "method": "Plane-wave PAW DFT in VASP 6.6.1, with the potentials In_d, Ga_d_GW, Zn, O and H, at 450 eV, in a periodic amorphous cell of about 72 metal atoms, made self-consistent at the one k-point (¼, ¼, ¼). Each run begins with a rough one in PBEsol, which in a charged cell gives a BRMIX warning, as it starts from neutral atoms. Every run is a single point at a structure that r²SCAN relaxed in our DFT code, in a cell that a learned potential had quenched. A defect's structure is a minimum from a search about one site. It needn't be the lowest there, nor its charge the stable one. The cell has one defect for about 100 O, and a uniform background cancels any charge. Its O are matched to the perfect film's by the least movement, which also names any vacant site, and a distance from the defect is from the nearest of that site and its H. r²SCAN and LAK are meta-GGAs, and HSE06 is a screened hybrid. A shift is a core electron's binding energy, as XPS sees it, less its element's mean in the perfect cell. An initial-state shift has no hole, and is that of the depth of r²SCAN's 1s level, for the metals too. A shift with the hole comes from the cost in total energy of taking an electron from one atom's O 1s, In 3d, Ga 2p or Zn 2p shell and out of the cell, while the valence electrons relax, without spin, and the atoms and the other core electrons are held. That cost less the 1s level's depth is set against its mean over eight O, or two atoms of that metal, drawn at random from the perfect cell, and the difference is added to the initial-state shift. A defect's cell is aligned with the perfect one on the levels of the half of the atoms that lie furthest from the defect. The atoms described are any hydroxyl's O, the nearest metal to any H on metal and, where electrons are trapped, the nearby metal or pair of metals whose spheres gain most s electrons in r²SCAN. Beside an H, those must also match the metals that hold the electrons in our DFT code. If that leaves no O or no metal, the most changed one is added, which is that within 4 Å whose 1s level the defect moves most, up or down. In, Ga and Zn count as bonded to O within 2.65, 2.35 and 2.5 Å, and to H within 2.45, 2.2 and 2.25, and H to O within 1.3.", "film's_making": "The film is modelled by 8 cubic, periodic and stoichiometric cells of 180 atoms, with no surface and no hydrogen of their own. A learned potential cooled each from a melt, at 10 K/ps from 1,900 to 700 K, at no pressure. r²SCAN relaxed the cells to zero pressure, though a cube keeps a shear stress of about 1 GPa, and aged them: it put a vacancy (neutral, and +2) or a proton at each O, or a hydride beside each metal atom, relaxed, undid that and relaxed again, and kept any form that was over 0.04 eV lower with no O–O or metal–metal bond. A wider search can still find lower ones. A sputtered or ALD film isn't made so, and its structure may differ.", "known_errors": "An initial-state shift can have the wrong sign beside a defect: in our first 450 or so defects, r²SCAN's hole added 0.4 to 1.0 eV at a hydroxyl, and took 0.3 to 1.0 eV from a metal with trapped electrons, 0.2 ± 0.1 from a hydride's metal and 0.1 ± 0.2 from an O beside a vacancy. Beside a charged defect that was alone, with no free carriers, the shifts would be roughly 0.2 eV higher for each positive charge and lower for each negative one, which can be 100% of them, and that isn't added. The few drawn atoms leave the zero of the shifts with a hole unsure by about 0.04 eV, or 8% of a shift of 0.5 eV. In five defects' cells, a cutoff of 600 eV or four k-points moved r²SCAN's shifts by at most 0.01 eV, or 2% of their mean size. Between gases, such shifts were within about 5% of those of PySCF with all electrons, though each metal had only two or three gases. No larger cell was tried, and no second code has repeated a film.", "lab_check": "Against hydroxyls' measured O 1s shifts in eight crystalline hydroxides and oxyhydroxides, r²SCAN's were 14% (0.16 eV) off on average, mostly too small, which passes our bar of 25%. LAK's and HSE06's were 12% off. In amorphous InGaZnO₄, ZnGa₂O₄ and ZnAl₂O₄, seven separations of O 1s from a metal's line, less the same in that metal's own oxide, were 92% (0.23 eV) off in r²SCAN, which misses that bar, though the sources themselves scatter by 0.1 to 0.3 eV. The shifts of metal–metal bonds in GaSe and InSe had the right sign and were 33% too small, but are too few for a test. No shift at a vacancy or a hydride was checked.", "series": "XPS shifts: single H atoms in oxygen vacancies in amorphous In–Ga oxide (In:Ga = 1:5)", "cell": {"name": "cell 8, site 99", "atoms_with_no_defect": "In12 Ga60 O108", "side_Å": 12.98, "film's_density_g/cm³": 5.5}, "charge": "−1", "hydrogen_is": "H on metal", "metals_about_the_vacant_site_in_the_perfect_film": "InGa2", "atoms_within_4_Å_of_the_defect_or_described_below,_by_their_numbers_in_this_cell,_xyz_in_Å": "the vacant site: 0.01 0.94 -0.48; H 179: 0.00 0.00 0.00; Ga 41: -0.43 0.47 1.40; Ga 26: 0.49 0.43 -1.91; In 5: -1.03 2.61 -1.48; O 178: 1.29 -1.29 -1.54; O 74: -2.45 -0.72 -0.06; O 176: 1.20 -1.93 1.38; Ga 58: 2.30 -1.37 -0.03; O 120: 1.13 0.57 2.37; O 89: -1.15 2.15 1.67; O 108: -0.85 -0.40 -2.95; O 111: -1.70 -0.47 2.41; O 151: 2.09 1.14 -2.62; Ga 66: -2.05 -1.27 -1.80; O 136: 3.09 0.27 -0.08; O 100: 0.16 4.26 0.34; O 165: -3.06 1.81 -1.77; O 102: -1.16 -2.83 -1.58; Ga 68: 3.29 1.86 -1.11; Ga 23: 0.55 -2.79 -2.29; Ga 59: -2.60 -1.99 1.64; Ga 53: 1.55 2.84 -3.24; O 132: -0.23 3.01 -3.52; Ga 38: 1.73 -1.07 3.14; O 72: 2.50 3.49 -1.73; Ga 12: -3.74 0.48 -0.67", "about_this_form": ["Its H is bonded as at charge +1, and metals nearby trap the two further electrons. Except in Ga-rich films with no In, such forms nearly always lie over their site's form at +1 in HSE06, even with the Fermi level at the conduction edge."], "atoms": [{"line": "O 1s of atom 132", "is": "the most changed O within 4 Å", "neighbours_(and_how_many_O_each_metal_has)": "Ga at 1.81 Å (4 O), Ga at 2.01 Å (6 O), In at 2.22 Å (3 O)", "from_the_defect_Å": 3.68, "in_the_perfect_film": "Ga at 1.80 Å (4 O), Ga at 2.04 Å (5 O), In at 2.18 Å (5 O)", "moved_from_there_Å": 1.11, "initial-state_shift_in_r²SCAN_eV": -0.44, "of_which_the_change_from_the_perfect_film_eV": -0.42, "shift_with_the_hole_eV": {"r²SCAN": -0.74, "LAK": -0.75, "HSE06": -0.77}}, {"line": "Ga 2p of atom 41", "is": "the nearest metal to an H on metal", "neighbours": "O at 1.85, 1.85 and 1.87 Å; H at 1.54 Å; nearest metal Ga at 3.04 Å", "from_the_defect_Å": 1.54, "in_the_perfect_film": "O at 1.86, 1.87, 1.87 and 1.88 Å; nearest metal In at 3.19 Å", "moved_from_there_Å": 0.19, "initial-state_shift_in_r²SCAN_eV": -0.39, "of_which_the_change_from_the_perfect_film_eV": -0.16, "shift_with_the_hole_eV": {"r²SCAN": -0.64, "LAK": -0.69, "HSE06": -0.69}}, {"line": "In 3d of atom 5", "is": "a metal with a share of the trapped electrons", "neighbours": "O at 2.14, 2.20 and 2.22 Å; nearest metal Ga at 2.70 Å", "from_the_defect_Å": 2.21, "in_the_perfect_film": "O at 2.13, 2.13, 2.18, 2.18 and 2.20 Å; nearest metal Ga at 2.98 Å", "moved_from_there_Å": 0.48, "s_electrons_gained_in_r²SCAN": 0.21, "initial-state_shift_in_r²SCAN_eV": 0.13, "of_which_the_change_from_the_perfect_film_eV": -0.12, "shift_with_the_hole_eV": {"r²SCAN": -0.41, "LAK": -0.39, "HSE06": -0.43}}, {"line": "Ga 2p of atom 26", "is": "a metal with a share of the trapped electrons", "neighbours": "O at 1.89, 1.89 and 1.93 Å; H at 2.02 Å; nearest metal In at 2.70 Å", "from_the_defect_Å": 1.59, "in_the_perfect_film": "O at 1.87, 1.89, 1.93, 1.97 and 2.04 Å; nearest metal Ga at 2.74 Å", "moved_from_there_Å": 0.34, "s_electrons_gained_in_r²SCAN": 0.11, "initial-state_shift_in_r²SCAN_eV": 0.33, "of_which_the_change_from_the_perfect_film_eV": 0.22, "shift_with_the_hole_eV": {"r²SCAN": -0.27, "LAK": -0.33, "HSE06": -0.25}}], "other_atoms_within_4_Å": {"columns": "the atom (and its neighbours), its distance from the defect in Å, its initial-state shift in r²SCAN, and the change in that from the perfect film, in eV", "rows": ["O 178 (Ga3) 2.39 0.18 -0.07", "O 74 (Ga3) 2.56 -0.16 -0.13", "O 176 (Ga3) 2.66 0.13 -0.17", "Ga 58 (4 O) 2.67 0.12 -0.10", "O 120 (InGa2) 2.69 -0.56 0.00", "O 89 (Ga3) 2.74 -0.17 0.00", "O 108 (Ga3) 2.93 0.12 0.05", "O 111 (Ga3) 2.98 0.02 0.15", "O 151 (Ga3, was Ga4) 2.99 0.12 -0.30", "Ga 66 (4 O) 3.01 -0.04 0.00", "O 136 (InGa2) 3.11 0.02 -0.29", "O 100 (InGa2) 3.43 -0.43 -0.25", "O 165 (InGa2) 3.44 -0.04 -0.24", "O 102 (Ga3) 3.44 0.24 0.00", "Ga 68 (5 O) 3.46 0.26 0.05", "Ga 23 (4 O) 3.65 -0.03 -0.01", "Ga 59 (5 O) 3.66 -0.09 0.16", "Ga 53 (4 O) 3.68 0.01 -0.19", "Ga 38 (6 O) 3.74 -0.22 0.05", "O 72 (InGa2) 3.77 0.25 -0.12", "Ga 12 (5 O) 3.79 0.09 -0.15"]}, "initial-state_shifts_in_r²SCAN_of_the_cell's_107_O": {"mean_change_from_the_perfect_film_of_the_14_within_4_Å_eV": -0.13, "greatest_eV": {"here": 0.82, "at_the_same_sites_in_the_perfect_film": 0.89}, "number_over_+0.8_eV": {"here": 1, "at_the_same_sites_in_the_perfect_film": 1}}, "rough_addition_to_the_shifts_beside_the_defect_if_it_were_alone,_with_no_background_or_free_carriers,_as_a_point_charge_in_the_film's_calculated_static_permittivity_eV": -0.22, "mean_seconds_for_one_hole_on_16_vCPUs,_with_the_last_two_starting_from_r²SCAN's_orbitals": {"the start in PBEsol": 265, "r²SCAN": 436, "LAK": 521, "HSE06": 2918}, "run_times": ["r²SCAN ground state, with core levels and field gradients, in VASP, 2 runs (180 atoms): 632 to 735 s each on 16 vCPUs (AMD EPYC, Intel Xeon).", "single points with a core hole in r²SCAN, then LAK, then HSE06, in VASP, 4 runs (180 atoms): 2,982 to 5,091 s each on 16 vCPUs (AMD EPYC, Intel Xeon).", "LAK ground state, with core levels and field gradients, in VASP (180 atoms): 589 s on 16 vCPUs (AMD EPYC).", "HSE06 ground state, with core levels and field gradients, in VASP (180 atoms): 2,816 s on 16 vCPUs (Intel Xeon)."]}